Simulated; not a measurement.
{"formula": "YBeF5", "space_group": "C2/c", "property": "spin–orbit splittings at the band edges", "method": {"name": "r²SCAN with spin–orbit coupling", "program": "dft", "known_error": "In our tests on 11 semiconductors with no atom heavier than tellurium, r²SCAN's split-off energies were typically 5% under the measured ones (in Carrier and Wei, arXiv:cond-mat/0403409), while its gaps are usually too narrow, and its spin splittings have had only one test against measurement (Sakano et al., arXiv:1205.3005)."}, "notes": ["The bands, and so the gap, were made self-consistent with spin–orbit coupling, with no atom moved.", "The crystal has an inversion, which with time reversal keeps every level twofold, so no band's spins are split.", "Coordinates of k are in the reciprocal axes of the conventional cell.", "The remaining notes are on the crystal's structure and ground state.", "The gap of a halide in r²SCAN is typically 25 to 35% too narrow, by our tests."], "values": {"r²SCAN_gap_without_the_coupling_eV": 8.45, "r²SCAN_gap_with_the_coupling_eV": 8.45, "valence_top_at": "zone-boundary point k = (0.5, 0.5, −0.5)", "conduction_bottom_at": "Γ", "valence_spin_splitting_meV": 0, "valence_spin_splitting_coefficient_α_eV_Å": 0, "conduction_spin_splitting_meV": 0, "conduction_spin_splitting_coefficient_α_eV_Å": 0}, "structure": {"cell": {"a": 8.119, "b": 7.472, "c": 8.012, "beta": 118.07}, "sites": [["Y", "4c", 0.25, 0.25, 0], ["Be", "4e", 0, 0.1434, 0.25], ["F", "4e", 0, 0.665, 0.25], ["F", "8f", 0.0993, 0.2579, 0.1643], ["F", "8f", 0.146, 0.0204, 0.4074]], "relaxed_in": "r²SCAN", "starting_structure": "a calculated one from the Alexandria database"}, "ground_state": {"method": "r²SCAN", "program": "dft", "energy_above_hull_meV_per_atom": 71, "magnetic_order": "none"}, "notes_on_the_results": {"notes": ["Without the coupling, neither edge is a threefold level that lies clear of the other bands, so no split-off energy is given."]}, "run_times": {"this_property": ["r²SCAN+SOC single point with band energies (14 atoms, 45 k-points, with a search for the band edges over many further k-points): 15 s on 16 vCPUs (Intel Xeon)."]}}